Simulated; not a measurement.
{"formula": "C2H6F3NOSi", "space_group": "P2_1/c", "property": "spin–orbit splittings at the band edges", "method": {"name": "r²SCAN with spin–orbit coupling", "program": "dft", "known_error": "In our tests on 11 semiconductors with no atom heavier than tellurium, r²SCAN's split-off energies were typically 5% under the measured ones (in Carrier and Wei, arXiv:cond-mat/0403409), while its gaps are usually too narrow, and its spin splittings have had only one test against measurement (Sakano et al., arXiv:1205.3005)."}, "notes": ["The bands, and so the gap, were made self-consistent with spin–orbit coupling, with no atom moved.", "The crystal has an inversion, which with time reversal keeps every level twofold, so no band's spins are split.", "Coordinates of k are in the reciprocal axes of the conventional cell.", "The remaining notes are on the crystal's structure and ground state.", "In a crystal of molecules, the gap in r²SCAN+rVV10 was typically 35 to 45% narrower than by G₀W₀ in our tests."], "values": {"r²SCAN_gap_without_the_coupling_eV": 6.26, "r²SCAN_gap_with_the_coupling_eV": 6.26, "valence_top_at": "near k = (0.29, 0, −0.25)", "conduction_bottom_at": "Γ", "valence_spin_splitting_meV": 0, "valence_spin_splitting_coefficient_α_eV_Å": 0, "conduction_spin_splitting_meV": 0, "conduction_spin_splitting_coefficient_α_eV_Å": 0}, "structure": {"cell": {"a": 5.676, "b": 9.552, "c": 10.354, "beta": 107.68}, "sites": [["N", "4e", 0.1753, 0.1389, 0.2731], ["H", "4e", 0.0302, 0.5392, 0.1164], ["H", "4e", 0.0161, 0.1939, 0.0693], ["H", "4e", 0.0069, 0.0135, 0.1101], ["H", "4e", 0.1975, 0.6328, 0.3465], ["H", "4e", 0.1974, 0.5649, 0.8417], ["H", "4e", 0.2913, 0.0634, 0.4715], ["Si", "4e", 0.4297, 0.2191, 0.8079], ["C", "4e", -0.0133, 0.12, 0.1428], ["C", "4e", 0.1567, 0.0379, 0.3749], ["O", "4e", 0.1507, 0.2161, 0.8252], ["F", "4e", 0.359, 0.6866, 0.0955], ["F", "4e", 0.4529, 0.2177, 0.6586], ["F", "4e", 0.4679, 0.5661, 0.6421]], "relaxed_in": "r²SCAN+rVV10", "starting_structure": "a measured one from the Crystallography Open Database"}, "ground_state": {"method": "r²SCAN+rVV10", "program": "dft", "energy_above_hull_meV_per_atom": 318, "magnetic_order": "none"}, "notes_on_the_results": {"notes": ["Without the coupling, neither edge is a threefold level that lies clear of the other bands, so no split-off energy is given.", "The remaining notes are on the crystal's structure and ground state.", "Its volume ends 9% smaller than in the measured structure from which it began. The calculation leaves out thermal and zero-point expansion."]}, "run_times": {"this_property": ["r²SCAN single point, 2 runs (56 atoms): 8 s (20 k-points) and 18 s (72 k-points) on 16 vCPUs (Intel Xeon).", "r²SCAN single point with band energies, 2 runs (56 atoms, 20 k-points): 14 s (bands at 22 k-points) and 28 s (bands at 59 k-points) on 16 vCPUs (Intel Xeon).", "r²SCAN+SOC single point with band energies (56 atoms, 20 k-points, with a search for the band edges over many further k-points): 33 s on 16 vCPUs (Intel Xeon).", "Together these used 27 vCPU-minutes."]}}